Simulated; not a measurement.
{"formula": "C18H4N2O4", "space_group": "P2_1/c", "property": "refractive index and optical absorption", "method": {"name": "r²SCAN+rVV10 by independent particles, moved to HSE06's gap, without excitons, local fields, phonons or spin–orbit coupling", "program": "dft", "known_error": "In our tests on three crystals of molecules or rare-gas atoms the refractive index was 6 to 9% too high, partly because their relaxed cells are denser than the measured ones."}, "notes": ["Local fields, which are strong in a molecule or a molecular ion, would lower the index most along its bonds, and can halve the birefringence, though they hardly changed a carbonate's.", "The onsets rest on HSE06's gap, which is too narrow in such crystals, and leave out excitons, which lower a real edge and so take back much of that error, or reverse it. In our two tests, that gap lay 0.3 and 0.4 eV above the measured edge of absorption.", "Coordinates of k are in the reciprocal axes of the conventional cell."], "caution": "The crystal's structure or ground state is in some doubt; see the notes after the results.", "structure": {"cell": {"a": 10.95, "b": 6.545, "c": 9.122, "beta": 100.56}, "sites": [["C", "4e", 0.0241, 0.1411, 0.1275], ["C", "4e", 0.0664, 0.0184, 0.5244], ["C", "4e", 0.1105, 0.2002, 0.5979], ["C", "4e", 0.1159, 0.6812, 0.419], ["C", "4e", 0.1543, 0.6268, 0.9979], ["C", "4e", 0.2373, 0.2347, 0.6442], ["C", "4e", 0.2805, 0.5943, 0.0457], ["C", "4e", 0.3224, 0.0863, 0.6194], ["C", "4e", 0.4522, 0.1122, 0.6702], ["H", "4e", 0.2684, 0.1235, 0.2003], ["H", "4e", 0.3449, 0.7111, 0.0248], ["O", "4e", 0.0583, 0.5247, 0.681], ["O", "4e", 0.1886, 0.5524, 0.393], ["N", "4e", 0.4416, 0.6252, 0.7893]], "relaxed_in": "r²SCAN+rVV10", "starting_structure": "a measured one from the Crystallography Open Database"}, "values": {"refractive_index_at_long_wavelengths": 1.96, "electronic_permittivity": 3.83, "refractive_index_at_589_nm": 2.11, "refractive_index_at_589_nm_by_polarisation": {"at 4° from c": 1.65, "along b": 2.17, "nearly perpendicular to the bc plane": 2.43}, "birefringence_at_long_wavelengths": 0.613, "birefringence_at_589_nm": 0.779, "abbe_number": null, "onset_of_direct_absorption_at_1_per_μm_eV": 2.51, "onset_above_band_gap_eV": 0.11, "onset_of_direct_absorption_at_10_per_μm_eV": 3.06, "direct_absorption_at_589_nm_per_μm": 0, "efficiency_of_an_ideal_solar_cell_0.5_μm_thick_by_direct_absorption_percent": 11.6}, "ground_state": {"method": "r²SCAN+rVV10", "program": "dft", "energy_above_hull_meV_per_atom": 354, "magnetic_order": "none"}, "notes_on_the_results": {"notes": ["Every transition is moved up by 1.00 eV, which makes the least direct gap 2.43 eV, as in HSE06. The band gap in HSE06 is 2.40 eV, and without phonons nothing is absorbed between the two.", "The transition across r²SCAN+rVV10's least direct gap, at the zone-boundary point k = (0.5, 0, 0), is forbidden or nearly so: its Kane energy 2|p|²/m is under 0.01 eV. The first transition at that point whose mean Kane energy is 1 eV or more lies 1.12 eV higher.", "Some polarisation reaches 1 per μm at 2.49 eV, and at 2.72 eV all of them do, a spread of 0.23 eV. The first polarisation lies along b and the last at 10° from c, 90° apart.", "Up to 9 eV, the mean ε₂, smoothed by 0.1 eV, has peaks of 4.3 at 3.6 eV, 7.2 at 5.0 eV, 2.0 at 6.5 eV and 2.5 at 7.1 eV.", "The mean index rises by 0.1999 from 656 to 486 nm, for an Abbe number of 5.5, which doesn't count, since the crystal absorbs at or near those wavelengths.", "Sunlight (AM1.5G) offers 7.6 mA/cm² above the band gap of 2.40 eV, of which a film 500 nm thick on a mirror, with no reflection at its front, absorbs 6.0. With only the radiative loss of a perfect absorber with that gap, a film's efficiency would be 11.6%.", "The remaining notes are on the crystal's structure and ground state.", "In our tests on crystals of molecules, so narrow a gap in r²SCAN+rVV10 was typically 25 to 40% narrower than HSE06's, which may itself be too narrow."]}, "run_times": {"this_property": ["HSE06 single point with band energies (56 atoms, 24 k-points, bands at 5 k-points): 77 s on 32 vCPUs (Intel Xeon).", "r²SCAN+rVV10 single point with independent-particle optics (56 atoms, 32 k-points, 16-point k-mesh for the optics, 257 bands, k·p interpolation between the k-points): 42 s on 16 vCPUs (AMD EPYC).", "r²SCAN+rVV10 single point with independent-particle optics (56 atoms, 32 k-points, 1 k-point for the optics, 69 empty bands): 38 s on 16 vCPUs (Intel Xeon).", "Together these used 62 vCPU-minutes."]}}